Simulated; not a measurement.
{"formula": "ZnAu2O4", "space_group": "I4_1/amd", "property": "spin–orbit splittings at the band edges", "method": {"name": "r²SCAN with spin–orbit coupling", "program": "dft", "known_error": "In our tests on 11 semiconductors with no atom heavier than tellurium, r²SCAN's split-off energies were typically 5% under the measured ones (in Carrier and Wei, arXiv:cond-mat/0403409), while its gaps are usually too narrow, and its spin splittings have had only one test against measurement (Sakano et al., arXiv:1205.3005)."}, "notes": ["The bands, and so the gap, were made self-consistent with spin–orbit coupling, with no atom moved.", "The crystal has an inversion, which with time reversal keeps every level twofold, so no band's spins are split.", "Coordinates of k are in the reciprocal axes of the conventional cell.", "The remaining notes are on the crystal's structure and ground state.", "The gap of an oxide of Zn, Cd, In or tetravalent Sn in r²SCAN is often half the real one."], "structure": {"origin_choice": 2, "cell": {"a": 5.85, "c": 11.588}, "sites": [["Zn", "4a", 0, 0.75, 0.125], ["Au", "8d", 0, 0, 0.5], ["O", "16h", 0, 0.0238, 0.221]], "relaxed_in": "r²SCAN", "starting_structure": "a guess, made by putting other elements into another crystal's structure, and relaxing or resizing it with learned potentials"}, "values": {"r²SCAN_gap_without_the_coupling_eV": 1.14, "r²SCAN_gap_with_the_coupling_eV": 1.16, "valence_top_at": "Γ", "conduction_bottom_at": "near k = (0.4, 0.4, 0)", "valence_spin_splitting_meV": 0, "valence_spin_splitting_coefficient_α_eV_Å": 0, "conduction_spin_splitting_meV": 0, "conduction_spin_splitting_coefficient_α_eV_Å": 0}, "ground_state": {"method": "r²SCAN", "program": "dft", "energy_above_hull_meV_per_atom": 91, "magnetic_order": "none"}, "notes_on_the_results": {"notes": ["Without the coupling, neither edge is a threefold level that lies clear of the other bands, so no split-off energy is given.", "The remaining notes are on the crystal's structure and ground state.", "The crystal lies 91 meV per atom above another structure of this formula, one from our own calculations in space group C2/m."]}, "run_times": {"this_property": ["r²SCAN+SOC single point with band energies (14 atoms, 75 k-points, with a search for the band edges over many further k-points): 12 s on 16 vCPUs (AMD EPYC)."]}}